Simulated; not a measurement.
{"formula": "NbVMo", "space_group": "I4mm", "property": "Bader charges", "method": {"name": "r²SCAN, with Bader's analysis of the density", "program": "our DFT code", "known_error": "In our tests on over 100 crystals, our DFT code's and VASP's mean charges of an element differed by 0.01 e in the median, and by about 0.3 e at most, in perchlorates, where our DFT code's match a calculation with all the electrons."}, "notes": ["A Bader charge is not an oxidation state: in a salt it's usually smaller, and in an alloy it also counts how the atoms share the space.", "Our own script averages the atoms' charges, and gives any maximum of the density on a bond between two like atoms of a non-metal or metalloid to those atoms.", "Electrons between the atoms, as in an electride, count as an atom's unless the density has a maximum there."], "caution": "The crystal's structure or ground state is in some doubt; see the notes after the results.", "structure": {"cell": {"a": 3.133, "c": 9.517}, "sites": [["Nb", "2a", 0, 0, 0], ["V", "2a", 0, 0, 0.3245], ["Mo", "2a", 0, 0, 0.6728]], "relaxed_in": "r²SCAN", "starting_structure": "a calculated one from the Alexandria database"}, "values": {"mean_charges_e": {"Nb": 0.27, "V": 0.44, "Mo": -0.7}, "mean_basin_volumes_Å3": {"Nb": 16.3, "V": 12.1, "Mo": 18.3}}, "ground_state": {"method": "r²SCAN", "program": "our DFT code", "energy_above_hull_meV_per_atom": 51, "magnetic_order": "none"}, "notes_on_the_results": {"notes": ["The remaining notes are on the crystal's structure and ground state.", "Another structure of this formula, one built by analogy with a form of NbVCr, in space group Imma, lies 13 meV per atom below the crystal."]}, "run_times": {"this_property": ["Our DFT code, r²SCAN single point with Bader charges (3 atoms, 4,608 k-points): 19 s on 4 vCPUs (AMD EPYC)."]}}